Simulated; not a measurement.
{"formula": "Y4HfAs5", "space_group": "I4/m", "property": "relaxed structure and formation energy", "method": {"name": "r²SCAN", "program": "dft", "known_error": "On compounds other than oxides and halides in our tests, it missed measured formation enthalpies by 0.06 eV per atom and volumes by 1.6% on average. Its competing phases and elements may have used any of our builds. Put on one zero, their energies agreed within 0.13 meV per atom in nine of ten, but about one magnetic run in fifty ended in another state."}, "notes": ["A learned potential took the relaxation's first steps, and DFT finished it. No distortion of lower symmetry was looked for, except any that an order of spins or orbitals brings, so the crystal may be unstable against one.", "The values with spin–orbit coupling rest on a further run, with no atom moved. All the others leave it out.", "The hull is built from a list of measured and predicted phases of these elements, in the same method. Most of those were relaxed by a learned potential and then loosely by DFT, which in a few left the potential's cell as it was.", "In our tests the cohesive energies of 22 transition metals missed by 0.4 eV per atom on average, and a compound carries its elements' errors in proportion.", "The states at the Fermi level are averaged over about 0.1 eV.", "A label such as As1 counts that element's sites, in the structure's order.", "The formation energy is relative to hcp Y (ferromagnetic in r²SCAN, unlike the real metal; the moments lower that metal by about 40 meV per Y atom), hcp Hf and black As (not its usual form).", "Our list of phases has no other structure of this formula, so none was compared."], "values": {"formation_energy_eV_per_atom": -1.669, "energy_above_hull_meV_per_atom": 14, "cohesive_energy_eV_per_atom": 5.39, "band_gap_eV": 0.0, "states_at_fermi_level_per_eV_per_atom": 0.2, "unenhanced_sommerfeld_coefficient_mJ_per_K2_per_mol_of_atoms": 0.46, "density_g_per_cm3": 6.44, "volume_Å3_per_atom": 23.44, "magnetic_order": "none", "formation_energy_with_spin_orbit_eV_per_atom": -1.669, "band_gap_with_spin_orbit_eV": 0.0, "states_at_fermi_level_with_spin_orbit_per_eV_per_atom": 0.2, "dimensions_of_bonding": 3, "is_polar": false, "nearest_neighbours_Å": {"Hf–As": 2.76, "Y–As": 2.86}, "neighbours": {"Y": "6 As at 2.86 to 2.93 Å [YAs₆ octahedron, angles 85 to 93°]", "Hf": "6 As (4 at 2.76 and 2 at 2.86 Å) [HfAs₆ octahedron]", "As1": "4 Y at 2.86 Å and 2 Hf at 2.86 Å", "As2": "1 Hf at 2.76 Å and 5 Y (3 at 2.87, 1 at 2.89 and 1 at 2.93 Å)"}, "lowest_mixture_of_other_formulas": [{"formula": "YAs", "space_group": "Fm-3m", "share_of_atoms": 0.8, "formation_energy_eV_per_atom": -1.816, "structure_is_from": "the Materials Project"}, {"formula": "HfAs", "space_group": "P6_3/mmc", "share_of_atoms": 0.2, "formation_energy_eV_per_atom": -1.151, "structure_is_from": "the Materials Project"}], "energy_above_that_mixture_meV_per_atom": 14}, "structure": {"cell": {"a": 9.046, "c": 5.729}, "sites": [["Y", "8h", 0.1993, 0.4033, 0], ["Hf", "2a", 0, 0, 0], ["As", "2b", 0, 0, 0.5], ["As", "8h", 0.0969, 0.711, 0]], "relaxed_in": "r²SCAN", "before_relaxation": {"source": "a calculated one from the Alexandria database", "space_group": "I4/m", "cell": {"a": 9.061, "c": 5.745}, "sites": [["Y", "8h", 0.1991, 0.4038, 0], ["Hf", "2a", 0, 0, 0], ["As", "2b", 0, 0, 0.5], ["As", "8h", 0.0971, 0.711, 0]]}}, "notes_on_the_results": {"notes": ["Through its 6 As, Y shares edges with 9 Y and 3 Hf, and corners with 5 Y (Y–As–Y 175 to 180°) and 1 Hf. Through its 6 As, Hf shares edges with 12 Y, and corners with 4 Y and 2 Hf (Hf–As–Hf 180°).", "No lower state came from starting with parallel spins."]}, "run_times": {"relaxation_and_ground_state": ["The learned potential PET-MAD, first guess at the structure, which DFT may not use (10 atoms): 11 s on 4 vCPUs (AMD EPYC).", "r²SCAN single point, 5 runs (10 atoms): from 8 s (160 k-points, light settings) to 40 s (160 k-points, spin-polarised, light settings) on 4 vCPUs (AMD EPYC), summing to 1.8 min.", "r²SCAN relaxation (10 atoms, 160 k-points, 4 steps): 8 s on 16 vCPUs (AMD EPYC).", "r²SCAN single point with band energies (10 atoms, 180 k-points, bands at 125 k-points): 11 s on 16 vCPUs (AMD EPYC).", "r²SCAN single point with density of states (10 atoms, 5×5×5 k-mesh, 10×10×10 k-mesh for the density of states): 11 s on 16 vCPUs (AMD EPYC).", "r²SCAN+SOC single point with density of states (10 atoms, 5×5×5 k-mesh, 10×10×10 k-mesh for the density of states): 35 s on 16 vCPUs (AMD EPYC).", "Together these used 25 vCPU-minutes."]}}